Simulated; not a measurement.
{"formula": "Ba4Nd2Cd3Se10", "space_group": "Cmc2_1", "property": "relaxed structure and formation energy", "method": {"name": "r²SCAN+rVV10", "program": "our DFT code"}, "notes": ["A learned potential took the relaxation's first steps, and DFT finished it. No distortion of lower symmetry was looked for, except any that an order of spins or orbitals brings, so the crystal may be unstable against one.", "The hull is built from a list of measured and predicted phases of these elements, in the same method. Most of those were relaxed by a learned potential and then loosely by DFT, which in a few left the potential's cell as it was.", "A label such as Ba1 counts that element's sites, in the structure's order.", "The formation energy is relative to bcc Ba, double hcp Nd, hcp Cd and trigonal Se.", "Our list of phases has no other structure of this formula, so none was compared.", "Nd is calculated as trivalent, with its 4f electrons held in the core, so their moment and levels are left out. Its PAW file is pslibrary's, regenerated with an added f projector that was set by agreement with VASP.", "Holding 4f in the core leaves false steps in formation energy from one lanthanide to the next. The energy above the hull mostly cancels these steps. A frozen 4f shell overstates the lanthanides' contraction. In our r²SCAN tests against measured cells, insulators' volumes were typically 2% too large with Pr or Nd and 1 to 2% too small with Dy to Tm, against 0.5% too large with Y, La or Lu.", "The gap in r²SCAN+rVV10 is typically 20 to 30% too narrow, by our tests."], "structure": {"cell": {"a": 4.359, "b": 18.83, "c": 27.627}, "sites": [["Ba", "4a", 0, 0.0754, 0], ["Ba", "4a", 0, 0.0949, 0.181], ["Ba", "4a", 0, 0.3353, 0.2355], ["Ba", "4a", 0, 0.3337, 0.9509], ["Nd", "4a", 0, 0.0037, 0.3416], ["Nd", "4a", 0, 0.4163, 0.0962], ["Cd", "4a", 0, 0.2845, 0.5734], ["Cd", "4a", 0, 0.3417, 0.8029], ["Cd", "4a", 0, 0.3503, 0.3875], ["Se", "4a", 0, 0.0793, 0.6676], ["Se", "4a", 0, 0.0938, 0.5232], ["Se", "4a", 0, 0.1556, 0.8328], ["Se", "4a", 0, 0.1596, 0.3597], ["Se", "4a", 0, 0.2606, 0.1123], ["Se", "4a", 0, 0.2886, 0.7185], ["Se", "4a", 0, 0.2932, 0.4741], ["Se", "4a", 0, 0.4281, 0.5898], ["Se", "4a", 0, 0.4835, 0.7709], ["Se", "4a", 0, 0.4907, 0.4164]], "relaxed_in": "r²SCAN+rVV10", "before_relaxation": {"source": "a calculated one from the Materials Project", "space_group": "Cmc2_1", "cell": {"a": 4.402, "b": 19.2, "c": 28.055}, "sites": [["Ba", "4a", 0, 0.0751, 0], ["Ba", "4a", 0, 0.0942, 0.1813], ["Ba", "4a", 0, 0.3344, 0.2346], ["Ba", "4a", 0, 0.3341, 0.952], ["Nd", "4a", 0, 0.003, 0.3421], ["Nd", "4a", 0, 0.4175, 0.0962], ["Cd", "4a", 0, 0.2853, 0.5738], ["Cd", "4a", 0, 0.3443, 0.8037], ["Cd", "4a", 0, 0.3518, 0.3876], ["Se", "4a", 0, 0.0792, 0.667], ["Se", "4a", 0, 0.0925, 0.5241], ["Se", "4a", 0, 0.1541, 0.8326], ["Se", "4a", 0, 0.1564, 0.3609], ["Se", "4a", 0, 0.2627, 0.1117], ["Se", "4a", 0, 0.2901, 0.7198], ["Se", "4a", 0, 0.2933, 0.474], ["Se", "4a", 0, 0.4281, 0.5901], ["Se", "4a", 0, 0.4846, 0.7721], ["Se", "4a", 0, 0.4904, 0.4164]]}}, "values": {"formation_energy_eV_per_atom": -1.84, "energy_above_hull_meV_per_atom": 6, "band_gap_eV": 1.74, "gap_is_direct": false, "least_direct_gap_eV": 1.86, "density_g_per_cm3": 5.76, "volume_Å3_per_atom": 29.84, "magnetic_order_without_4f_moments": "none", "dimensions_of_bonding": 3, "is_polar": true, "nearest_neighbours_Å": {"Cd–Se": 2.54, "Nd–Se": 2.94, "Ba–Se": 3.23}, "neighbours": {"Ba1": "7 Se at 3.25 to 3.41 Å", "Ba2": "8 Se at 3.26 to 3.65 Å", "Ba3": "8 Se at 3.23 to 3.68 Å", "Ba4": "7 Se at 3.26 to 3.44 Å", "Nd1": "6 Se (2 at 2.94, 1 at 2.98 and 3 at 3.01 Å) [NdSe₆ octahedron, angles 86 to 96°]", "Nd2": "6 Se (3 at 2.94, 1 at 2.97 and 2 at 2.98 Å) [NdSe₆ octahedron, angles 85 to 96°]", "Cd1, Cd2 and Cd3": "4 Se at 2.54 to 2.81 Å [CdSe₄, with angles of 95 to 122°]", "Se1 and Se2": "2 Nd at 2.94 to 2.98 Å and 3 Ba at 3.25 to 3.30 Å", "Se3, Se4 and Se5": "2 Cd at 2.57 to 2.69 Å (108 to 116° apart), 1 Nd at 2.97 to 3.01 Å and 2 Ba at 3.33 to 3.68 Å", "Se6": "1 Cd at 2.54 Å and 4 Ba (2 at 3.23 and 2 at 3.26 Å)", "Se7": "2 Cd at 2.62 and 2.75 Å (159° apart) and 4 Ba (2 at 3.30 and 2 at 3.37 Å)", "Se8": "1 Cd at 2.74 Å, 1 Nd at 2.94 Å and 4 Ba (2 at 3.30 and 2 at 3.36 Å)", "Se9 and Se10": "1 Cd at 2.76 to 2.81 Å, 2 Nd at 2.94 to 3.01 Å and 3 Ba at 3.41 to 3.62 Å"}, "shortest_distances_of_other_pairs_Å": {"Nd–Cd": 3.79, "Ba–Cd": 3.98}, "lowest_mixture_of_other_formulas": [{"formula": "Ba2CdSe3", "space_group": "Pnma", "share_of_atoms": 0.474, "formation_energy_eV_per_atom": -1.869, "structure_is_from": "the Materials Project"}, {"formula": "BaNd2Se4", "space_group": "Pnma", "share_of_atoms": 0.368, "formation_energy_eV_per_atom": -2.296, "structure_is_by_analogy": true}, {"formula": "CdSe", "space_group": "P6_3mc", "share_of_atoms": 0.158, "formation_energy_eV_per_atom": -0.726, "structure_is_from": "the Materials Project"}], "energy_above_that_mixture_meV_per_atom": 6}, "notes_on_the_results": {"notes": ["Through its 7 to 8 Se, each Ba shares faces with 2 to 3 Ba and 0 to 1 Nd, edges with 2 to 4 Ba, 2 to 3 Nd and 1 to 4 Cd, and corners with 2 to 4 Ba, 2 to 3 Nd and 0 to 7 Cd. Through its 6 Se, Nd1 shares edges with 6 Ba, 2 Nd and 4 Cd, and corners with 4 Ba. Through its 6 Se, Nd2 shares a face with 1 Ba, edges with 5 Ba and 2 Nd, and corners with 5 Ba and 3 Cd. Through its 4 Se, Cd1 shares edges with 4 Ba, and corners with 4 Ba, 3 Nd and 3 Cd (Cd–Se–Cd 116 to 159°). Through its 4 Se, Cd2 shares edges with 3 Ba and 2 Nd, and corners with 5 Ba and 2 Cd (Cd–Se–Cd 108°). Through its 4 Se, Cd3 shares edges with 3 Ba and 2 Nd, and corners with 5 Ba and 3 Cd (Cd–Se–Cd 110 to 159°).", "The relaxed crystal is itself among the listed phases, one from the Materials Project, and the Materials Project or the COD lists a sample in its space group.", "No moments survive from a start with parallel spins.", "The band gap is indirect, from Γ to the zone-boundary point k = (0, 1, 0). The least direct gap lies at the zone-boundary point k = (0, 1, 0). Here k is in the reciprocal axes of the conventional cell."], "on_the_method": {"known_error": "On compounds with a large volume per atom in our tests, it missed measured formation enthalpies by 0.06 eV per atom and volumes by 1.7% on average. Its competing phases and elements may have used any of our builds. Put on one zero, their energies agreed within 0.13 meV per atom in nine of ten, but about one magnetic run in fifty ended in another state."}}, "run_times": {"relaxation_and_ground_state": ["The learned potential PET-OMat, first guess at the structure, which DFT may not use (38 atoms): 7 s on 4 vCPUs (AMD EPYC).", "Our DFT code, r²SCAN+rVV10 single point, 2 runs (38 atoms): 31 s (12 k-points, spin-polarised) and 48 s (40 k-points) on 16 vCPUs (AMD EPYC).", "Our DFT code, r²SCAN+rVV10 relaxation (38 atoms, 12 k-points, 6 steps): 41 s on 16 vCPUs (AMD EPYC).", "Our DFT code, r²SCAN+rVV10 single point with band energies, 2 runs (38 atoms, 12 k-points): 27 s (bands at 8 k-points) and 60 s (bands at 29 k-points) on 16 vCPUs (AMD EPYC).", "Together these used 56 vCPU-minutes."]}}